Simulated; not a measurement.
{"material": "ZrO2 with Y on 3.12% of the cation sites and Nb on 3.12% of the cation sites, stress-free", "wanted": "its permittivity, stiffness and piezoelectric constants", "series": ["Fluorite oxides with 1 Y on cation sites and 1 Nb on cation sites, in a cell of 32 formula units, stress-free: the host changes", "ZrO2 with 1 X on cation sites and 1 Nb on cation sites, in a cell of 32 formula units, stress-free: the element X changes", "ZrO2 with 1 Y on cation sites and 1 X on cation sites, in a cell of 32 formula units, stress-free: the element X changes", "ZrO2 with n Y on cation sites and n Nb on cation sites, in a cell of 32 formula units, stress-free: the number n changes"], "method": "Plane-wave PAW DFT in our DFT code, at 0 K, in a neutral periodic cell of 32 formula units, Zr30YNbO64, with a smooth cutoff centred at 570 eV (510 in HSE06). Structures were searched with the learned potential PET-MAD, and relaxed on the forces of r²SCAN+rVV10. The cations are in one fixed quasi-random arrangement. The search for the tetragonal phase leans against forms in which Hf and Zr lose their eighth bond, so such a form can lie lower. The cell's edges are relaxed and its angles held, but for the monoclinic one. Values in r²SCAN, PBEsol, LDA and HSE06 are each relaxed again in that functional, on its own lattice. Gaps are between the last filled and the first empty level on four k-points that include Γ, after a search for lower electronic states. Optical permittivities and Born charges are by perturbation theory, on k-points that our DFT code refines. The ions' harmonic response, the stiffness and the Berry phases are by finite differences on the k-point (¼, ¼, ¼), and in HSE06 on those four points.", "definitions": "Permittivities are relative and at fixed strain, stiffnesses are at fixed field, and piezoelectric constants are the proper ones. All are those of one domain, with no part from moving walls, hopping defects or a change of phase. Axes 1, 2 and 3 are x, y and z, which lie along or near each cell's a, b and c. In the polar phase a is the long axis, and c points along the polarisation as counted from the fluorite structure. The tetragonal phase has a cell like the fluorite's, and its fourfold axis is that of its largest shift, which is usually a. d33f is along c, with the plane across it clamped. A mean is a third of the trace. The effective polar frequency is that at which one vibration with all the Born charges' strength would give the ions' part of the permittivity. The shifts are means along axis 3, for a field or a strain along it, and linearity is tested only there. Coordinations are Hoppe's effective ones.", "known_errors": ["Mean errors of r²SCAN+rVV10 against measurements at room temperature, with marks that were set beforehand: monoclinic and polar fluorites' static permittivity, 17% on 4 values (mark 25%); bulk yttria-stabilised zirconia's static permittivity, 21% on 4 values (mark 20%) and 44% on 1 change with doping, which misses; doped tetragonal and cubic films' static permittivity, 41% on 6 values (mark 25%), which misses; yttria-stabilised zirconia's optical permittivity, 9% on 1 value (mark 10%).", "For HfO2 and its alloys alone, the sizes were off by these amounts: static permittivity −31 to +145% (8 values).", "For ZrO2 and its alloys alone, the sizes were off by these amounts: static permittivity −11 to +27% (6 values); optical permittivity +9% (1 value).", "Laboratories differ by up to about half on these permittivities. Stiffnesses, piezoelectric constants, strained films and uncompensated vacancies weren't checked against measurements.", "Against denser k-meshes, in one or two doped cells, the semilocal permittivities, stiffnesses and e33 moved by 0.2% at most, and the shears' e by under 2%, but the one k-point splits tetragonal HfO2's two equal principal values by up to 6%.", "In 16 polar cells VASP, along our DFT code's patterns of shifts, differed on average by 2.9% in the ions' part of ε33, 3.7% in e33 and 0.6% in C33.", "In 3 doped hafnias, the standard deviation between two or three quasi-random arrangements was 0 to 2% in the monoclinic phase's mean static permittivity, 1 to 5% in the polar one's, 18 to 39% in the tetragonal one's and 7 to 43% in e33.", "In 5 doped zirconias, the standard deviation between two or three quasi-random arrangements was 0 to 1% in the monoclinic phase's mean static permittivity, 1 to 10% in the polar one's, 2 to 7% in the tetragonal one's and 3 to 32% in e33."], "phases": {"polar orthorhombic (Pca2₁)": {"mean_static_permittivity": {"r²SCAN+rVV10": 25.5, "r²SCAN": 26.4, "PBEsol": 26.8, "LDA": 24.9, "HSE06": 25.4}, "static_permittivity_11_22_33": {"r²SCAN+rVV10": [21.8, 27.4, 27.3], "r²SCAN": [22.2, 28.6, 28.3], "PBEsol": [23.1, 29.5, 28.0], "LDA": [21.6, 27.2, 25.9], "HSE06": [21.3, 27.4, 27.3]}, "mean_optical_permittivity": {"r²SCAN+rVV10": 5.08, "r²SCAN": 5.05, "PBEsol": 5.54, "LDA": 5.52, "HSE06": 4.7}, "e33_C_per_m2": {"r²SCAN+rVV10": -1.7, "r²SCAN": -1.54, "PBEsol": -1.59, "LDA": -1.8, "HSE06": -1.47}, "e31_C_per_m2": {"r²SCAN+rVV10": -1.83, "r²SCAN": -2.14, "PBEsol": -1.7, "LDA": -1.3, "HSE06": -2.25}, "e32_C_per_m2": {"r²SCAN+rVV10": -1.95, "r²SCAN": -1.96, "PBEsol": -1.82, "LDA": -1.73, "HSE06": -1.86}, "e15_C_per_m2": {"r²SCAN+rVV10": -0.27, "r²SCAN": -0.33, "PBEsol": -0.27, "LDA": -0.19, "HSE06": -0.35}, "e24_C_per_m2": {"r²SCAN+rVV10": 0.76, "r²SCAN": 0.77, "PBEsol": 0.8, "LDA": 0.8, "HSE06": 0.67}, "d33_pm_per_V": {"r²SCAN+rVV10": -2.7, "r²SCAN": -1.9, "PBEsol": -2.5, "LDA": -3.6, "HSE06": -1.7}, "d31_pm_per_V": {"r²SCAN+rVV10": -3.0, "r²SCAN": -4.6, "PBEsol": -2.8, "LDA": -1.0, "HSE06": -5.3}, "d32_pm_per_V": {"r²SCAN+rVV10": -3.1, "r²SCAN": -2.9, "PBEsol": -3.0, "LDA": -2.8, "HSE06": -2.5}, "d15_pm_per_V": {"r²SCAN+rVV10": -3.0, "r²SCAN": -4.0, "PBEsol": -3.3, "LDA": -2.1, "HSE06": -4.4}, "d24_pm_per_V": {"r²SCAN+rVV10": 8.8, "r²SCAN": 9.1, "PBEsol": 10.0, "LDA": 9.3, "HSE06": 7.7}, "d33f_pm_per_V": {"r²SCAN+rVV10": -4.63, "r²SCAN": -4.13, "PBEsol": -4.44, "LDA": -4.9, "HSE06": -3.77}, "C11_C22_C33_GPa": {"r²SCAN+rVV10": [365, 382, 368], "r²SCAN": [340, 381, 373], "PBEsol": [355, 371, 358], "LDA": [395, 389, 367], "HSE06": [334, 397, 390]}, "C23_C13_C12_GPa": {"r²SCAN+rVV10": [124, 107, 142], "r²SCAN": [124, 98, 129], "PBEsol": [124, 109, 141], "LDA": [132, 126, 163], "HSE06": [128, 95, 127]}, "C44_C55_C66_GPa": {"r²SCAN+rVV10": [86, 88, 124], "r²SCAN": [84, 81, 118], "PBEsol": [80, 83, 119], "LDA": [86, 92, 129], "HSE06": [88, 80, 119]}, "Hill_bulk_and_shear_moduli_GPa": {"r²SCAN+rVV10": [207, 107], "r²SCAN": [199, 104], "PBEsol": [203, 102], "LDA": [221, 108], "HSE06": [201, 106]}, "gap_eV": {"r²SCAN+rVV10": 3.57, "r²SCAN": 3.58, "PBEsol": 3.15, "LDA": 3.16, "HSE06": 4.78}, "lattice_constants_A": {"r²SCAN+rVV10": [5.274, 5.065, 5.087], "r²SCAN": [5.291, 5.076, 5.102], "PBEsol": [5.26, 5.054, 5.075], "LDA": [5.216, 5.02, 5.035], "HSE06": [5.274, 5.061, 5.088]}, "what_explains_them_in_r²SCAN+rVV10": {"volume_per_cation_site_A3": 33.98, "density_g_per_cm3": 6.021, "by_element": {"Y": {"coordination": 6.8, "bond_A": 2.262, "bader_charge_e": 2.25, "mean_born_charge_e": 4.05, "shift_against_O_pm_per_MV_per_cm": 0.97, "shift_against_O_pm_per_percent_of_strain": -1.75}, "Zr": {"coordination": 6.7, "bond_A": 2.146, "bader_charge_e": 2.69, "mean_born_charge_e": 5.38, "shift_against_O_pm_per_MV_per_cm": 0.91, "shift_against_O_pm_per_percent_of_strain": -1.22}, "Nb": {"coordination": 6.4, "bond_A": 2.043, "bader_charge_e": 2.88, "mean_born_charge_e": 6.26, "shift_against_O_pm_per_MV_per_cm": 0.87, "shift_against_O_pm_per_percent_of_strain": -1.13}, "O": {"coordination": 3.4, "bond_A": 2.143, "bader_charge_e": -1.34, "mean_born_charge_e": -2.68}}, "largest_shear_stress_that_the_held_shape_leaves_GPa": 0.2, "anions'_mean_polar_shift_A": 0.287, "effective_polar_frequency_per_cm": 303, "ions'_part_of_the_permittivity_33": {"linear": 22.3, "between fields of ±1 MV/cm": 22.3}, "with_the_ions_clamped": {"e33_C_per_m2": 0.66, "C33_GPa": 421}, "ions'_part_of_e33_C_per_m2": {"linear": -2.36, "between strains of ±0.5%": -2.37}}}, "tetragonal (P4₂/nmc)": {"mean_static_permittivity": {"r²SCAN+rVV10": 48.0, "r²SCAN": 55.6, "PBEsol": 51.2, "LDA": 39.6, "HSE06": 52.0}, "static_permittivity's_principal_values": {"r²SCAN+rVV10": [18.9, 60.6, 64.7], "r²SCAN": [18.6, 71.3, 76.8], "PBEsol": [20.4, 63.9, 69.3], "LDA": [21.3, 46.3, 51.2], "HSE06": [19.0, 66.4, 70.6]}, "mean_optical_permittivity": {"r²SCAN+rVV10": 5.11, "r²SCAN": 5.08, "PBEsol": 5.59, "LDA": 5.6, "HSE06": 4.74}, "Hill_bulk_and_shear_moduli_GPa": {"r²SCAN+rVV10": [192, 72]}, "gap_eV": {"r²SCAN+rVV10": 3.88, "r²SCAN": 3.89, "PBEsol": 3.46, "LDA": 3.42, "HSE06": 5.12}, "lattice_constants_A": {"r²SCAN+rVV10": [5.206, 5.089, 5.085], "r²SCAN": [5.233, 5.1, 5.096], "PBEsol": [5.183, 5.077, 5.072], "LDA": [5.112, 5.041, 5.035], "HSE06": [5.208, 5.083, 5.079]}, "share_of_Hf_and_Zr_with_eight_bonds_of_those_that_vacancies_allow": {"r²SCAN+rVV10": 1.0, "r²SCAN": 1.0, "PBEsol": 1.0, "LDA": 1.0, "HSE06": 1.0}, "what_explains_them_in_r²SCAN+rVV10": {"volume_per_cation_site_A3": 33.68, "density_g_per_cm3": 6.073, "by_element": {"Y": {"coordination": 7.7, "bond_A": 2.298, "bader_charge_e": 2.26, "mean_born_charge_e": 4.02, "shift_against_O_pm_per_MV_per_cm": 1.81}, "Zr": {"coordination": 6.7, "bond_A": 2.155, "bader_charge_e": 2.7, "mean_born_charge_e": 5.46, "shift_against_O_pm_per_MV_per_cm": 2.32}, "Nb": {"coordination": 4.2, "bond_A": 1.919, "bader_charge_e": 2.84, "mean_born_charge_e": 6.07, "shift_against_O_pm_per_MV_per_cm": 3.04}, "O": {"coordination": 3.3, "bond_A": 2.149, "bader_charge_e": -1.34, "mean_born_charge_e": -2.72}}, "anions'_mean_tetragonal_shift_along_a_b_c_A": [0.26, 0.05, 0.01], "effective_polar_frequency_per_cm": 211, "ions'_part_of_the_permittivity_33": {"linear": 58.9, "between fields of ±1 MV/cm": 58.8}}}, "monoclinic (P2₁/c)": {"mean_static_permittivity": {"r²SCAN+rVV10": 20.2, "r²SCAN": 20.5, "PBEsol": 21.0, "LDA": 19.8, "HSE06": 19.6}, "static_permittivity's_principal_values": {"r²SCAN+rVV10": [16.3, 21.3, 23.0], "r²SCAN": [16.7, 21.5, 23.3], "PBEsol": [17.1, 22.0, 24.0], "LDA": [16.1, 20.7, 22.7], "HSE06": [16.4, 20.4, 22.2]}, "mean_optical_permittivity": {"r²SCAN+rVV10": 4.92, "r²SCAN": 4.88, "PBEsol": 5.33, "LDA": 5.33, "HSE06": 4.53}, "Hill_bulk_and_shear_moduli_GPa": {"r²SCAN+rVV10": [164, 92]}, "gap_eV": {"r²SCAN+rVV10": 3.53, "r²SCAN": 3.47, "PBEsol": 3.07, "LDA": 3.12, "HSE06": 4.63}, "lattice_constants_A": {"r²SCAN+rVV10": [5.288, 5.13, 5.236], "r²SCAN": [5.333, 5.156, 5.228], "PBEsol": [5.297, 5.131, 5.213], "LDA": [5.238, 5.088, 5.185], "HSE06": [5.328, 5.154, 5.198]}, "what_explains_them_in_r²SCAN+rVV10": {"angles_deg": [90.0, 90.0, 99.1], "volume_per_cation_site_A3": 35.06, "density_g_per_cm3": 5.835, "by_element": {"Y": {"coordination": 6.8, "bond_A": 2.254, "bader_charge_e": 2.24, "mean_born_charge_e": 3.99, "shift_against_O_pm_per_MV_per_cm": 0.48}, "Zr": {"coordination": 6.7, "bond_A": 2.142, "bader_charge_e": 2.68, "mean_born_charge_e": 5.31, "shift_against_O_pm_per_MV_per_cm": 0.58}, "Nb": {"coordination": 6.4, "bond_A": 2.044, "bader_charge_e": 2.87, "mean_born_charge_e": 6.25, "shift_against_O_pm_per_MV_per_cm": 0.66}, "O": {"coordination": 3.4, "bond_A": 2.141, "bader_charge_e": -1.34, "mean_born_charge_e": -2.65}}, "largest_shear_stress_that_the_held_shape_leaves_GPa": 0.3, "effective_polar_frequency_per_cm": 345, "ions'_part_of_the_permittivity_33": {"linear": 16.2, "between fields of ±1 MV/cm": 16.2}}}}, "changes": {"from": "ZrO2, stress-free", "the polar phase's mean static permittivity": {"r²SCAN+rVV10": 0.5, "r²SCAN": 0.6, "PBEsol": 0.4, "LDA": 0.4, "HSE06": 0.6, "methods_agree_on_the_sign": "yes"}, "the polar phase's e33, in C/m²": {"r²SCAN+rVV10": -0.04, "r²SCAN": -0.06, "PBEsol": -0.03, "LDA": -0.02, "HSE06": -0.06, "methods_agree_on_the_sign": "yes"}, "the polar phase's d33 with its plane clamped, in pm/V": {"r²SCAN+rVV10": -0.2, "r²SCAN": -0.23, "PBEsol": -0.15, "LDA": -0.14, "HSE06": -0.21, "methods_agree_on_the_sign": "yes"}, "the tetragonal phase's mean static permittivity": {"r²SCAN+rVV10": -0.7, "r²SCAN": -1.2, "PBEsol": -0.3, "LDA": -0.6, "HSE06": -0.3, "methods_agree_on_the_sign": "too close to tell"}, "the monoclinic phase's mean static permittivity": {"r²SCAN+rVV10": 0.4, "r²SCAN": 0.4, "PBEsol": 0.4, "LDA": 0.3, "HSE06": 0.4, "methods_agree_on_the_sign": "yes"}}, "r²SCAN+rVV10_structure_of_the_polar_phase": {"cell_A": [[10.549, 0.0, 0.0], [0.0, 10.129, 0.0], [0.0, 0.0, 10.175]], "fractional_positions": {"Y": "0.9874 0.9928 0.9988", "Zr": "0.9839 0.9915 0.4999; 0.0159 0.7578 0.7489; 0.0140 0.7595 0.2498; 0.9851 0.4919 0.9997; 0.9847 0.4908 0.5003; 0.0165 0.2570 0.7480; 0.0164 0.2591 0.2498; 0.7654 0.9899 0.7493; 0.7652 0.9923 0.2511; 0.7367 0.7605 0.0040; 0.7347 0.7583 0.4997; 0.7653 0.4919 0.2491; 0.7325 0.2572 0.0019; 0.7351 0.2582 0.4994; 0.4850 0.9912 0.9992; 0.4844 0.9931 0.5000; 0.5129 0.7581 0.7476; 0.5151 0.7596 0.2497; 0.4843 0.4919 0.0008; 0.4844 0.4932 0.4995; 0.5157 0.2577 0.7517; 0.5144 0.2591 0.2510; 0.2648 0.9897 0.7509; 0.2651 0.9913 0.2493; 0.2350 0.7577 0.9992; 0.2335 0.7584 0.4984; 0.2661 0.4896 0.7500; 0.2652 0.4924 0.2509; 0.2334 0.2596 0.0027; 0.2356 0.2579 0.4994", "Nb": "0.7663 0.4907 0.7515", "O": "0.8633 0.8484 0.8699; 0.8838 0.8550 0.6232; 0.8657 0.8570 0.3763; 0.8763 0.8493 0.1291; 0.9301 0.5832 0.8114; 0.8124 0.5872 0.5779; 0.9315 0.5917 0.3230; 0.8160 0.5886 0.0675; 0.8588 0.3606 0.8705; 0.8834 0.3574 0.6258; 0.8648 0.3574 0.3747; 0.8842 0.3575 0.1232; 0.9282 0.0929 0.8078; 0.8135 0.0884 0.5653; 0.9339 0.0906 0.3193; 0.8103 0.0943 0.0755; 0.6164 0.8861 0.8738; 0.6337 0.8935 0.6237; 0.6154 0.8935 0.3750; 0.6322 0.8963 0.1244; 0.6869 0.6460 0.8131; 0.5651 0.6615 0.5673; 0.6838 0.6600 0.3194; 0.5682 0.6598 0.0685; 0.6185 0.3974 0.8722; 0.6407 0.3979 0.6294; 0.6153 0.3948 0.3765; 0.6327 0.3941 0.1252; 0.6803 0.1568 0.8225; 0.5658 0.1630 0.5702; 0.6817 0.1610 0.3205; 0.5622 0.1626 0.0683; 0.3673 0.8544 0.8738; 0.3840 0.8559 0.6241; 0.3653 0.8567 0.3743; 0.3861 0.8562 0.1237; 0.4342 0.5906 0.8199; 0.3159 0.5908 0.5700; 0.4336 0.5913 0.3201; 0.3180 0.5907 0.0701; 0.3672 0.3556 0.8744; 0.3872 0.3569 0.6242; 0.3658 0.3571 0.3748; 0.3828 0.3565 0.1252; 0.4334 0.0887 0.8181; 0.3161 0.0899 0.5698; 0.4338 0.0905 0.3204; 0.3161 0.0886 0.0684; 0.1221 0.8868 0.8687; 0.1333 0.8932 0.6226; 0.1147 0.8944 0.3743; 0.1393 0.8870 0.1279; 0.1805 0.6530 0.8203; 0.0647 0.6595 0.5683; 0.1822 0.6595 0.3199; 0.0633 0.6611 0.0665; 0.1145 0.3911 0.8749; 0.1355 0.3935 0.6244; 0.1157 0.3944 0.3756; 0.1339 0.4020 0.1252; 0.1814 0.1565 0.8223; 0.0660 0.1612 0.5681; 0.1849 0.1603 0.3207; 0.0710 0.1711 0.0759"}}, "run_times": ["one phase's search with PET-MAD, and its r²SCAN+rVV10 relaxations in our DFT code, 3 runs (96 atoms): 180 to 312 s each on 4 vCPUs (AMD EPYC).", "one phase's search with PET-MAD, and its r²SCAN+rVV10 relaxations in our DFT code, 3 runs (96 atoms): 166 to 233 s each on 8 vCPUs (AMD EPYC).", "r²SCAN+rVV10 relaxations and responses to fields and strains, for 3 phases, in our DFT code (96 atoms): 1,783 s on 16 vCPUs (AMD EPYC).", "the phases relaxed again in r²SCAN, in our DFT code, with steps from PET-MAD (96 atoms): 186 s on 4 vCPUs (AMD EPYC).", "r²SCAN relaxations and responses to fields and strains, for 3 phases, in our DFT code (96 atoms): 976 s on 16 vCPUs (AMD EPYC).", "the phases relaxed again in PBEsol, in our DFT code, with steps from PET-MAD (96 atoms): 163 s on 4 vCPUs (AMD EPYC).", "PBEsol relaxations and responses to fields and strains, for 3 phases, in our DFT code (96 atoms): 784 s on 16 vCPUs (AMD EPYC).", "the phases relaxed again in LDA, in our DFT code, with steps from PET-MAD (96 atoms): 216 s on 4 vCPUs (AMD EPYC).", "LDA relaxations and responses to fields and strains, for 3 phases, in our DFT code (96 atoms): 586 s on 16 vCPUs (AMD EPYC).", "HSE06 relaxations and responses to fields and strains, for 3 phases, in our DFT code (96 atoms): 340 s on one H200."]}